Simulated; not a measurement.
{"formula": "BaAl4O7", "space_group": "Pnma", "property": "self-trapping of a carrier as a small polaron", "of": {"carrier": "electron"}, "method": {"name": "r²SCAN supercell at one k-point, searched from several distortions in PBEsol, with the carrier's self-interaction avoided by taking its energy from an orbital of the distorted, neutral cell and its forces from a run with a twentieth of it, and corrected for the cell's size", "program": "VASP 6.6.1, with our DFT code for the permittivities, and pydefect 0.10.1 for the correction", "known_error": "In 34 cases in oxides and halides, of which only three were free holes, it agreed with measurement on whether a carrier traps itself."}, "notes": ["A starting distortion around a single atom was calculated for Ba and Al, and for no other element.", "The remaining notes are on the crystal's structure and ground state.", "The gap in r²SCAN is typically 20 to 30% too narrow, by our tests."], "caution": "The crystal's structure or ground state is in some doubt; see the notes after the results.", "structure": {"cell": {"a": 10.264, "b": 12.891, "c": 4.898}, "sites": [["Ba", "4c", 0.1664, 0.25, 0.2266], ["Al", "8d", 0.0922, 0.6319, 0.2937], ["Al", "8d", 0.1569, 0.0016, 0.7997], ["O", "4c", 0.3384, 0.25, 0.7082], ["O", "8d", 0.0693, 0.1162, 0.8024], ["O", "8d", 0.1097, 0.6134, 0.6454], ["O", "8d", 0.1899, 0.5312, 0.1453]], "relaxed_in": "r²SCAN", "starting_structure": "a calculated one from the Materials Project"}, "values": {"trapping_energy_eV": 0.0}, "ground_state": {"method": "r²SCAN", "program": "our DFT code", "energy_above_hull_meV_per_atom": 40, "magnetic_order": "none"}, "notes_on_the_results": {"notes": ["The supercell has 96 atoms, and its images lie 9.8 Å apart. In that cell, at one mean-value k-point, away from Γ, VASP relaxed three starting distortions with PBEsol, and then with r²SCAN the lowest that stayed localised and the likeliest that didn't. In r²SCAN, at that k-point, the undistorted cell's lowest empty orbital is 60% on O, 21% on Ba and 19% on Al, counting only what lies within spheres about the atoms, which would miss much of it if it is s-like. The electron's level is the energy of the lowest empty orbital of the distorted, neutral cell.", "A localised electron is only metastable, and costs 0.07 eV more than a free one at the conduction-band bottom. So the trapping energy is given as 0, though that cost is within this method's error. Its level lies 2.01 eV below that edge, and the distortion costs 2.08 eV.", "21% of its orbital is on one O, with 33% in all on three more O and 15% on one Al nearby. The first O's 2 bonds to Al, of 1.73 Å, lengthen by between 0.03 and 0.09 Å, and its 2 bonds to Ba, of 2.89 to 3.43 Å, shorten by 0.19 Å. The O moves 0.29 Å relative to those neighbours.", "These energies already include pydefect's correction for the cell's small size, mostly for the ions' polarisation beyond it. It lowers the electron's energy by 0.50 eV and deepens its level by 1.00 eV, but those parts depend on the supercell, and only the totals belong to the crystal. The correction uses a high-frequency permittivity of 2.8, and a static permittivity of 8.6 to 16.8 by axis.", "The remaining notes are on the crystal's structure and ground state.", "The crystal's relaxation began in space group Pmc2_1 with 48 atoms in the primitive cell, and ended within 0.03 Å of the higher symmetry of space group Pnma.", "Another structure of this formula, one built by analogy with a form of SrAl₄O₇, in space group C2/c, lies 24 meV per atom below the crystal."]}, "run_times": {"this_property": ["Our DFT code, r²SCAN single point (48 atoms, 16 k-points): 42 s on 4 vCPUs (Intel Xeon).", "Our DFT code, r²SCAN single point (48 atoms, 72 k-points): 41 s on 16 vCPUs (Intel Xeon).", "Our DFT code, r²SCAN DFPT Γ-point phonons, permittivity and Born charges with their ground state (48 atoms, 16 k-points, further k-points of its own for the field's response): 4.8 min on 16 vCPUs (Intel Xeon).", "pydefect, finite-size charge corrections, 3 runs: 5 to 7 s each on 4 vCPUs, summing to 17 s."]}}